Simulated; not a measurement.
{"formula": "Sr3BN3", "space_group": "P4/mmm", "property": "Seebeck coefficient against doping and temperature", "of": {"carriers": "electrons"}, "method": {"name": "Boltzmann equation at a constant relaxation time, on r²SCAN's bands with spin–orbit coupling", "program": "The DFT code and BoltzTraP2 26.3.1", "known_error": "In our tests on 18 doped crystals with gaps under 1 eV in r²SCAN, it missed 76 measured coefficients by 24 μV/K in the median, and nine in ten by under 100. Our checks add no k-points between the lines that a note describes, so a value can occasionally be off by several times what they show, above all where many bands cross near an edge, as in a supercell."}, "notes": ["Each mass is that of one parabolic band with as many electrons and the same conductivity or Seebeck coefficient. Those are of the electrons alone, and count the undoped crystal's own among them.", "The values without an axis are for grains of all orientations side by side.", "While one sign of carrier conducts, the coefficient depends on how the relaxation time changes with energy, and not on its length. The second set of values has scattering in proportion to the density of states, which in doped crystals missed measurements by more, nearly always falling short, and sometimes had the wrong sign.", "Doping only moves the Fermi level in the static crystal's bands, which is crude at 10²¹ per cm³. Phonon drag and polarons are left out, and whether the crystal can be so doped or so heated isn't calculated."], "caution": "Some of these results are doubtful; see the notes after them.", "values": {"net_doping_per_cm3": [1e+18, 1e+19, 1e+20, 1e+21], "seebeck_coefficient_microvolt_per_K": {"300 K": [-360, -174, -51, null], "600 K": [-451, -258, -98, null], "900 K": [-440, -314, -144, null]}, "seebeck_coefficient_with_scattering_by_density_of_states_microvolt_per_K": {"300 K": [-313, -133, -27, null], "600 K": [-400, -208, -57, null], "900 K": [-434, -256, -84, null]}, "seebeck_coefficient_by_axis_microvolt_per_K": {"a": {"300 K": [-360, -175, -51, null], "600 K": [-452, -259, -99, null], "900 K": [-383, -314, -145, null]}, "c": {"300 K": [null, -174, -51, null], "600 K": [-451, -258, -97, null], "900 K": [-498, -314, -143, null]}}, "conductivity_over_relaxation_time_1e18_per_ohm_m_s": {"300 K": [0.083, 0.81, 7.2, null], "600 K": [0.078, 0.77, 7.0, null], "900 K": [0.087, 0.72, 6.6, null]}, "conductivity_over_relaxation_time_by_axis_1e18_per_ohm_m_s": {"a": {"300 K": [0.059, 0.58, 5.2, null], "600 K": [0.056, 0.55, 5.1, null], "900 K": [0.065, 0.52, 4.8, null]}, "c": {"300 K": [null, 1.3, 11, null], "600 K": [0.12, 1.2, 11, null], "900 K": [0.13, 1.1, 10, null]}}, "undoped_seebeck_coefficient_microvolt_per_K": {"600 K": -317, "900 K": -216}, "undoped_seebeck_coefficient_with_scattering_by_density_of_states_microvolt_per_K": {"600 K": -710, "900 K": -482}, "undoped_seebeck_coefficient_by_axis_microvolt_per_K": {"a": {"600 K": -9, "900 K": 10}, "c": {"600 K": -821, "900 K": -588}}, "undoped_conductivity_over_relaxation_time_1e18_per_ohm_m_s": {"600 K": 0.0014, "900 K": 0.04}, "undoped_conductivity_over_relaxation_time_by_axis_1e18_per_ohm_m_s": {"a": {"600 K": 0.0013, "900 K": 0.037}, "c": {"600 K": 0.0016, "900 K": 0.045}}, "undoped_carriers_of_each_sign_per_cm3": {"600 K": 1.3e+16, "900 K": 3.9e+17}, "fermi_level_above_the_conduction_band_bottom_eV": {"300 K": [-0.04, 0.03, 0.2, null], "600 K": [-0.14, -0.01, 0.19, null], "900 K": [-0.25, -0.08, 0.16, null]}, "conductivity_mass_in_electron_masses": {"300 K": [0.34, 0.35, 0.39, null], "600 K": [0.36, 0.37, 0.4, null], "900 K": [0.39, 0.39, 0.42, null]}, "seebeck_mass_in_electron_masses": {"300 K": [0.35, 0.36, 0.37, null], "600 K": [0.36, 0.36, 0.38, null], "900 K": [0.38, 0.38, 0.41, null]}, "highest_power_factor_over_relaxation_time_1e10_W_per_m_K2_s": {"300 K": 2.6, "600 K": 11, "900 K": 32}, "doping_at_that_power_factor_per_cm3": {"300 K": 2e+19, "600 K": 5e+20, "900 K": 7e+20}, "seebeck_coefficient_at_that_power_factor_microvolt_per_K": {"300 K": -135, "600 K": -62, "900 K": -101}, "with_a_coefficient_of_at_least_100_microvolt_per_K": {"highest_power_factor_over_relaxation_time_1e10_W_per_m_K2_s": {"600 K": 7.1}, "doping_at_that_power_factor_per_cm3": {"600 K": 5e+19}, "seebeck_coefficient_at_that_power_factor_microvolt_per_K": {"600 K": -133}}, "gap_of_these_bands_eV": 0.86}, "structure": {"cell": {"a": 3.825, "c": 8.395}, "sites": [["Sr", "1a", 0, 0, 0], ["Sr", "2h", 0.5, 0.5, 0.2858], ["B", "1b", 0, 0, 0.5], ["N", "1c", 0.5, 0.5, 0], ["N", "2g", 0, 0, 0.3392]], "relaxed_in": "r²SCAN", "starting_structure": "a calculated one from the Open Quantum Materials Database"}, "ground_state": {"method": "r²SCAN", "program": "dft", "energy_above_hull_meV_per_atom": 0, "magnetic_order": "none"}, "notes_on_the_results": {"notes": ["The undoped crystal's own electrons and holes change the coefficient by 10 μV/K or more up to 10¹⁸ per cm³ at 900 K, and the second set's often at heavier doping and lower temperature too. Those values hang on the gap, and on giving electrons and holes the same relaxation time. r²SCAN usually makes a gap too narrow. HSE06 gives these bands a gap of 1.30 eV.", "The bands have a gap of 0.86 eV, against a gap of 0.88 eV without spin–orbit coupling.", "Within 0.3 eV of their bottom, the conduction bands have minima at Γ (one valley).", "The sums count the calculated bands' states within 1.2 eV of the band edges, with BoltzTraP2's limit on the Fermi function's argument (fd._FD_XMAX) set to 60. For the second set, our script finds the mean squared velocity at each energy in bins of 0.005 meV, on up to eight randomly shifted k-meshes.", "BoltzTraP2 interpolated the bands from 238 k-points that symmetry leaves distinct, and misses further points near the edges by about 1 meV. The crystal's lattice planes lie up to 8.4 Å apart, so each k-point near a band edge was put on a line of 12 across the zone, at right angles to those planes. As a check, the sums were repeated with lines of half as many, and with a Fourier series that is smoother from one line to the next, each time with other random shifts. That changes the given tables of Seebeck coefficients and conductivities by 5% or less, with a coefficient's size taken as at least 86 μV/K and at most 500. Any that it changes by over 5%, or doesn't give, is null, as is an axis's coefficient wherever its conductivity is. So is any mass or power factor that rests on one, or itself changes by over 10%, or whose best doping isn't settled.", "The undoped values hang on the gap, and the coefficient above all on the assumption that electrons and holes have the same relaxation time. At 600 K they hold only for a perfect crystal, since a real one's defects can outnumber so few carriers. At 300 K so few carriers cross the gap that they aren't given.", "A Seebeck coefficient is also null where the Fermi level would lie over 0.5 eV beyond the gap, which wasn't calculated.", "The highest power factor is sought among the dopings of 10¹⁷ to 10²¹ per cm³ that give the coefficient the carriers' own sign, and leave the Fermi level within 0.5 eV of the gap. At 600 and 900 K it is still rising at one of those limits. At 600 K its coefficient is under 100 μV/K in size, so the carriers' own conduction of heat would leave a poor thermoelectric.", "The remaining notes are on the crystal's structure and ground state.", "At its size, the gap in r²SCAN is typically 20 to 40% too narrow, by our tests, and can be under half the real one."]}, "run_times": {"this_property": ["r²SCAN+SOC single point with band energies, 3 runs (7 atoms, 144 k-points): from 11 s (bands at 40 k-points) to 14 s (bands at 52 k-points) on 16 vCPUs (Intel Xeon), summing to 38 s.", "r²SCAN+SOC single point with band energies (7 atoms, 144 k-points, bands at 129 k-points): 76 s on 4 vCPUs (Intel Xeon).", "BoltzTraP2, band interpolation and Boltzmann transport, 3 runs (7 atoms, 6 bands): from 8 s to 8 s (both of those: 238 irreducible k-points) on 4 vCPUs (AMD EPYC), summing to 24 s.", "BoltzTraP2, band interpolation and search for valleys (7 atoms, 6 bands, 115 irreducible k-points): 3 s on 4 vCPUs (AMD EPYC).", "Together these used 17 vCPU-minutes."]}}